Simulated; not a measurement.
{"material": "amorphous N₅₀Si₅₀ at 2.854 g/cm³", "nominal_atomic_percent": {"N": 50.0, "Si": 50.0}, "how_its_cells_were_made": "Learned potentials (NEPs) cooled 6 melts of about 100 atoms (starting temperature 4100 to 4500 K) at 7.6 to 120 K/ps, at the stated density. Of several coolings of each, the amorphous one of lowest energy was annealed by the learned potential PET-MAD. The amorphous ones were 6 from NEP89. VASP, in r²SCAN+rVV10 without spin, then relaxed each glass's atoms at 0 K. Springs hindered gas molecules from forming while it was hot. The density is an input. So fast a quench leaves far more dangling bonds than a real film has, and the composition may really crystallise or unmix.", "cell": "Number 5 of 6. One cell's values scatter about the glass's.", "atoms_in_the_cell": {"N": 50, "Si": 50}, "structure": {"method": "A learned potential's quench, last relaxed in r²SCAN+rVV10 by our DFT code.", "cubic_cell_side_angstrom": 10.698, "positions_angstrom": {"N": [[7.36, 8.87, 3.68], [3.78, 4.47, 5.28], [2.91, 7.17, 5.38], [9.11, 0.4, 8.08], [0.79, 10.36, 6.8], [0.01, 9.26, 9.42], [6.18, 6.5, 1.07], [0.29, 3.77, 3.89], [5.97, 3.5, 3.82], [0.73, 6.4, 3.67], [8.98, 9.79, 5.71], [7.91, 4.26, 1.51], [0.83, 6.22, 9.15], [10.45, 7.81, 7.13], [5.07, 9.31, 9.23], [6.1, 10.44, 6.88], [8.64, 6.67, 2.69], [5.64, 0.38, 3.95], [10.08, 1.85, 5.8], [0.52, 10.18, 1.45], [6.0, 6.36, 3.85], [3.52, 10.01, 5.82], [8.08, 1.84, 10.22], [8.93, 5.57, 7.76], [7.88, 8.63, 8.09], [2.64, 9.18, 0.09], [8.21, 7.09, 5.57], [1.2, 2.14, 2.09], [4.98, 8.75, 2.27], [0.56, 4.64, 0.84], [8.46, 2.3, 3.48], [0.97, 5.35, 6.33], [3.54, 6.33, 2.65], [0.2, 7.46, 1.0], [4.92, 1.85, 6.24], [3.19, 0.31, 1.78], [3.54, 5.59, 7.69], [9.12, 4.59, 5.18], [3.53, 2.12, 3.89], [3.78, 6.8, 9.99], [2.54, 8.5, 8.0], [5.14, 7.78, 7.02], [2.17, 1.99, 6.19], [10.22, 8.76, 3.51], [6.32, 5.16, 6.32], [2.24, 8.62, 2.92], [1.45, 0.26, 4.07], [8.83, 6.12, 10.5], [6.28, 5.93, 8.96], [7.36, 0.05, 1.72]], "Si": [[0.73, 8.96, 0.27], [3.58, 8.44, 9.44], [8.08, 5.48, 6.24], [5.34, 6.08, 7.5], [3.23, 4.69, 2.13], [3.54, 8.38, 6.5], [10.27, 7.28, 2.65], [5.64, 2.07, 1.08], [3.6, 2.72, 5.52], [5.26, 5.92, 10.39], [9.57, 2.99, 4.57], [6.14, 9.0, 7.85], [5.23, 0.34, 9.8], [5.15, 1.96, 3.3], [1.11, 1.83, 9.9], [5.17, 6.97, 2.44], [2.99, 0.4, 10.69], [10.64, 6.17, 7.65], [7.53, 7.2, 3.99], [8.76, 0.82, 2.57], [7.89, 5.96, 1.29], [7.96, 5.28, 9.21], [2.36, 1.27, 2.98], [8.36, 1.93, 8.47], [5.97, 1.36, 7.65], [0.68, 2.52, 6.84], [8.87, 9.69, 4.02], [4.36, 3.85, 0.34], [1.07, 3.85, 2.35], [2.61, 5.7, 9.2], [7.36, 3.36, 0.04], [7.24, 3.21, 2.66], [2.75, 5.59, 6.17], [2.36, 7.12, 3.71], [0.88, 9.68, 3.08], [0.02, 1.15, 1.2], [5.05, 0.2, 5.61], [8.91, 9.73, 9.15], [9.84, 0.29, 6.54], [5.5, 4.88, 4.77], [3.38, 9.3, 1.85], [0.85, 8.97, 7.88], [2.02, 3.91, 10.55], [0.09, 5.2, 4.79], [2.01, 0.24, 5.73], [7.43, 0.24, 10.66], [8.83, 8.31, 6.63], [6.27, 9.87, 2.84], [10.34, 3.24, 8.71], [10.61, 6.03, 10.7]]}}, "density": {"method": "It's an input.", "g_per_cm3": 2.85}, "pressure": {"method": "The static pressure at that density, in r²SCAN+rVV10 by our DFT code.", "known_error": "It was within 1.5 GPa of VASP's in 19 films. It depends on the quench, and isn't a prediction of a deposited film's stress.", "gpa": -5.7}, "thermal_conductivity": {"method": "Calculated by the harmonic theory of Allen and Feldman, in r²SCAN+rVV10 without spin, by our plane-wave PAW DFT code. That relaxed the cell's atoms again at its volume, to 0.003 eV/Å, and found its force constants by perturbation theory, at 500 eV and the k-point (¼, ¼, ¼). They were interpolated to 4×4×4 wavevectors. The long-ranged forces of the Born charges are left out in this cell, and the levels there are smeared by 0.05 eV. A mode's diffusivity sums its couplings to the others by the heat flux, and we gave that sum's delta function a Gaussian's standard deviation of 1.6 meV, which is four spacings of the lower half of the modes. The modes have Bose–Einstein statistics, and the structure is frozen at every temperature. Anharmonicity, the long free paths of sound waves, any electrons' heat and a film's interfaces are left out.", "known_error": "It failed its check, and can read far too low. For 17 films of silicon nitride, silicon and carbon at room temperature, it gave a median 0.7 of the measured value, and 0.4 to 1.0 for eight in ten. It told them apart no better than one constant does. Hydrogenated silicon came out at a third of the measured value, and a bulk diamond-like carbon at under a tenth. Three carbon films read 0.8 to 1.5 at room temperature, and 0.4 to 0.9 at 100 K.", "cautions": ["Some of these results are doubtful; see the notes after them."], "at_300_k_w_per_m_k": 1.21, "along_x_y_and_z_at_300_k_w_per_m_k": [1.36, 1.09, 1.19], "by_temperature_w_per_m_k": {"100 K": 0.473, "150 K": 0.755, "200 K": 0.962, "250 K": 1.11, "300 K": 1.21, "400 K": 1.35, "500 K": 1.42, "600 K": 1.47}, "notes_on_the_results": {"cautions": ["In this cell, halving or doubling the Gaussian changes the value at 100 K by 16%.", "Its response to a field was very uneven, or off by over 10% by the program's estimate, so it was run again without the field."]}}, "run_times": ["r²SCAN+rVV10 relaxation, perturbation theory with a field and Allen–Feldman sums in our DFT code (100 atoms): 692 s on 16 vCPUs (AMD EPYC).", "r²SCAN+rVV10 relaxation, perturbation theory and Allen–Feldman sums in our DFT code (100 atoms): 523 s on 16 vCPUs (AMD EPYC)."]}